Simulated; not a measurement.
{"property": "XPS core-level shifts at a defect", "host": "crystalline InGaZnO₄, with Ga and Zn ordered in rows", "formula": "InGaZnO4", "space_group": "P2/m", "defect": "Mg on a site of Zn next to a vacancy of Zn", "symbol": "Mg_Zn–v_Zn(-2)", "charge": -2, "series": ["Core-level shifts of Mg in crystalline InGaZnO₄, with Ga and Zn ordered in rows", "Core-level shifts of the host's atoms around a guest on a site of Zn next to a vacancy of Zn in crystalline InGaZnO₄, with Ga and Zn ordered in rows"], "method": "Every value is calculated by DFT, and not measured, in the plane-wave PAW program VASP 6.6.1. The cell has 168 sites, on a lattice from r²SCAN in our DFT code, with one mean-value k-point, a cutoff of 410 eV, a finer grid for the density than usual and the PAW files Ga_d_GW, In_d, Mg_GW, O and Zn. The start is the lowest state of this charge in an earlier search of many sites, shapes and spins, in r²SCAN and HSE06. Its relaxation is in the meta-GGA r²SCAN, as a closed shell. That state's bonds, charges and core levels are used to choose at most three atoms, within 5.5 Å of the defect. On that structure, r²SCAN, the screened hybrid HSE06 and the GGA PBEsol give each one's binding energy as the difference of two total energies (ΔSCF), without and with a whole core hole. Its electron leaves the cell, the valence electrons relax, and the atoms and the other core electrons are held. The hole has no spin, and there is no spin–orbit coupling. Such an energy holds a constant of the PAW file, so only its shift is given, from a reference in the same supercell. Our own code aligns each cell with the perfect one by its far atoms' core levels, and takes out the potential of a charged defect's images, as Kumagai and Oba's point charges (Phys. Rev. B 89, 195205) in the crystal's calculated static permittivity. Bader charges are from critic2, with the smooth valence density summed in the whole density's basins, so they can differ from all-electron ones. The warm-ups start from neutral atoms' density, which in a charged cell draws a harmless warning from VASP's mixer (BRMIX).", "definitions": "A positive shift is to a higher binding energy. It's that between two peaks of one sample, with one Fermi level, in the limit of few defects. A defect that moves the Fermi level also moves all the peaks together, which isn't counted. A charged defect's own potential is counted, with no screening by free carriers or by a nearby defect of the other sign. The initial-state part is from the Kohn–Sham core level in the ground state, and the screening part is the rest, which is negative where the electrons screen the hole better than at the reference. The final state is the one that an SCF with a closed shell reached, and there are no satellites, widths or intensities. Few atoms lie beside a dilute defect, so a shift doesn't show that its peak could be seen. A small v is a vacancy.", "lab_check": "This method missed its lab check, whose mark was a mean miss of 25%. On 36 shifts of a host's atom with one or two known bonds changed, r²SCAN's mean miss was 0.63 eV, or 56% of the measured shifts' mean size (59% in HSE06 and 52% in PBEsol). Of the 34 that were measured at 0.3 eV or more, it gave 33 the right sign and 1 almost no shift, but it gave the smaller shift of Si–H in silicon the wrong sign. All are lines of O, C, Si, Ge or As, so no metal's line was checked, and none was measured at a lone defect in a bulk crystal. They are of the same bond at a surface, at an interface or in a film, where its strain, screening and charge differ. Our shift was too large in 13 of the 14 where our defect was charged (mostly O–H), and too small in 15 of the 22 where it was neutral. On 6 shifts between two forms of a guest, mostly in heavily doped or implanted samples, r²SCAN's mean miss was 2.55 eV (89%), with every sign right. Most of that miss is from two shifts in SiO₂ between forms of opposite charge, which it made about 2.5 times too large.", "known_error": "In our tests in r²SCAN, a cell about twice as large moved 35 shifts at 16 charged defects by a mean 0.02 eV (1.5% of their mean size) and at most 0.08, and 12 shifts at 6 neutral ones by a mean 0.04 eV (6%) and at most 0.15, at a deep defect in silicon. A cutoff of 600 eV with harder PAW files for the light elements moved 20 shifts by a mean 0.01 eV (0.7%). Like atoms' core levels in the perfect cells differ by up to 0.04 eV, and mostly by under 0.01, so a shift of under 0.1 eV means little. Searching 61 defects again, with three times the random moves, found a lower state at 7 of their 183 stable charges (4%).", "notes": ["In our test on one pair of gas molecules, the frozen core of this PAW file for Mg made the Mg 2p shift 13% larger than all-electron ΔSCF's in PySCF."], "lines": [{"line": "Mg 2p", "atom": "Mg1", "which": "the defect's own Mg", "neighbours_in_r²SCAN": "5 O at 1.96 to 2.08 Å", "Bader_charge_in_r²SCAN_e": 1.68, "against": "the line of Mg_Zn(0) in the same crystal", "shift_eV": {"r²SCAN": -0.86, "HSE06": -0.88, "PBEsol": -0.82}, "agreement_between_methods": "The three methods agree on the sign. They span 0.06 eV, or 7% of their mean size.", "parts_in_r²SCAN_eV": {"initial_state": -0.87, "screening": 0.01}, "alignment_and_images_included_in_r²SCAN_eV": -0.62, "reference_sites_in_r²SCAN": [{"neighbours": "5 O at 1.97 to 2.21 Å", "Bader_charge_e": 1.67}]}, {"line": "O 1s", "atom": "O7", "which": "the O whose bonds the defect changes most, or one of several such, which is on or near a site of its own, 2.1 Å from the nearest part of the defect", "neighbours_in_r²SCAN": "2 Ga at 1.83 Å and 1 Mg at 2.08 Å", "Bader_charge_in_r²SCAN_e": -1.33, "against": "the line of O on the same kind of site in the perfect crystal", "shift_eV": {"r²SCAN": -1.34, "HSE06": -1.37, "PBEsol": -1.31}, "shift_from_the_mean_line_of_all_its_sites_eV": {"r²SCAN": -1.07, "HSE06": -1.09, "PBEsol": -1.04}, "agreement_between_methods": "The three methods agree on the sign. They span 0.06 eV, or 4% of their mean size.", "parts_in_r²SCAN_eV": {"initial_state": -1.59, "screening": 0.25}, "alignment_and_images_included_in_r²SCAN_eV": -0.61, "reference_sites_in_r²SCAN": [{"share": 0.25, "neighbours": "2 Ga at 1.88 to 2.15 Å and 2 Zn at 1.97 to 1.98 Å", "Bader_charge_e": -1.3, "shift_from_the_mean_eV": 0.07}, {"is_this_atom's": true, "share": 0.25, "neighbours": "2 Ga at 1.89 to 1.90 Å and 2 Zn at 1.99 to 2.34 Å", "Bader_charge_e": -1.3, "shift_from_the_mean_eV": 0.27}, {"share": 0.25, "neighbours": "1 Zn at 1.98 Å and 3 In at 2.15 to 2.17 Å", "Bader_charge_e": -1.28, "shift_from_the_mean_eV": -0.24}, {"share": 0.25, "neighbours": "1 Ga at 1.94 Å and 3 In at 2.21 to 2.23 Å", "Bader_charge_e": -1.3, "shift_from_the_mean_eV": -0.1}]}, {"line": "Ga 2p", "atom": "Ga12", "which": "of the Ga at and around the defect, the one with the largest initial-state shift, which is on or near a site of its own, 3.1 Å from the nearest part of the defect", "neighbours_in_r²SCAN": "5 O at 1.87 to 2.03 Å", "Bader_charge_in_r²SCAN_e": 1.93, "against": "the line of Ga in the perfect crystal", "shift_eV": {"r²SCAN": -0.94, "HSE06": -0.97, "PBEsol": -0.9}, "agreement_between_methods": "The three methods agree on the sign. They span 0.07 eV, or 7% of their mean size.", "parts_in_r²SCAN_eV": {"initial_state": -0.97, "screening": 0.03}, "alignment_and_images_included_in_r²SCAN_eV": -0.59, "reference_sites_in_r²SCAN": [{"neighbours": "5 O at 1.88 to 2.15 Å", "Bader_charge_e": 1.93}]}], "structure_in_r²SCAN": {"shape": "One Mg lies on a 5-fold site of Zn, with 5 O at 1.96 to 2.08 Å. A 5-fold site of Zn is empty, 3.07 Å from the Mg.", "largest_force_eV_per_Å": 0.03, "nearest_and_most_shifted_atoms": {"columns": "atom, x, y and z (Å from the defect's middle), Bader charge (e), and initial-state shift (eV; Ga 2p, Mg 2p, O 1s and Zn 2p) from its own site in the perfect crystal, or for one of the defect's own atoms from its reference", "rows": ["Mg1 0.807 0.466 -1.218 +1.68 -0.87", "O2 -0.889 -0.513 -1.324 -1.36 -1.48", "O3 2.559 -0.457 -1.070 -1.38 -1.03", "O4 0.885 2.446 -1.059 -1.38 -1.02", "O5 -0.767 -0.441 3.239 -1.22 -1.38", "O6 0.842 0.485 -3.278 -1.33 -0.84", "O7 1.023 0.587 0.843 -1.33 -1.59", "O8 -2.609 0.493 0.751 -1.27 -1.44", "O9 -0.871 -2.512 0.746 -1.27 -1.43", "Ga10 0.880 2.388 1.158 +1.92 -0.77", "Ga11 2.509 -0.436 1.159 +1.92 -0.76", "Ga12 -2.493 0.437 -1.211 +1.93 -0.97", "Ga13 -0.865 -2.377 -1.213 +1.93 -0.97", "Zn14 -2.418 2.339 1.212 +1.33 -0.72", "Zn15 0.818 -3.271 1.215 +1.33 -0.71", "Ga16 -2.469 -3.315 1.117 +1.92 -0.76"]}, "references": {"Mg_Zn(0)": "One Mg lies on a 5-fold site of Zn, with 5 O at 1.97 to 2.21 Å."}, "primitive_cell_Å": ["6.6346 0.0248 0.0275", "-1.6479 2.8543 0.0000", "1.6985 0.9806 8.6074"], "supercell_matrix": [[-2, -3, 1], [0, 3, -1], [-1, -3, -1]], "nearest_image_Å": 13.2}, "run_times": ["r²SCAN relaxation in VASP, with core levels and a triplet's single point, 2 runs (167 to 168 atoms): 2,142 to 2,529 s each on 16 vCPUs (AMD EPYC).", "r²SCAN relaxation of the perfect cell in VASP, with core levels (168 atoms): 1,183 s on 16 vCPUs (AMD EPYC).", "r²SCAN single point in VASP, and its Bader charges in critic2, 3 runs (167 to 168 atoms): 760 to 1,349 s each on 16 vCPUs (AMD EPYC, Intel Xeon).", "r²SCAN single points without a core hole and with each, in VASP, from a semilocal warm-up (167 atoms): 1,997 s on 32 vCPUs (AMD EPYC).", "r²SCAN single points without a core hole and with each, in VASP, from a semilocal warm-up, 3 runs (168 atoms): 829 to 2,592 s each on 16 vCPUs (AMD EPYC, Intel Xeon).", "HSE06 single point without a core hole, in VASP, from a semilocal warm-up, 3 runs (167 to 168 atoms): 2,584 to 3,777 s each on 16 vCPUs (AMD EPYC, Intel Xeon).", "HSE06 single point with a core hole, in VASP, from a semilocal warm-up, 9 runs (167 to 168 atoms): 2,550 to 3,359 s each on 16 vCPUs (AMD EPYC, Intel Xeon).", "PBEsol single points without a core hole and with each, in VASP, from a semilocal warm-up (167 atoms): 573 s on 32 vCPUs (Intel Xeon).", "PBEsol single point without a core hole, in VASP, from a semilocal warm-up (168 atoms): 293 s on 16 vCPUs (AMD EPYC).", "PBEsol single points without a core hole and with each, in VASP, from a semilocal warm-up, 3 runs (168 atoms): 452 to 3,202 s each on 16 vCPUs (AMD EPYC)."]}